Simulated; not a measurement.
{"formula": "Cr2P", "space_group": "P-62m", "property": "surface energy and work function", "of": {"face": "(0 0 0 1)", "terminations": ["Cr3P2, with Cr3P at 1.76 Å beneath it as cut", "Cr3P, with Cr3P2 at 1.77 Å beneath it as cut"]}, "method": {"name": "r²SCAN on a slab", "program": "dft", "known_error": "In our r²SCAN tests on four faces of Fe and Ni, work functions were 0.25 to 1.0 eV too low, and Fe's mean surface energy matched measurement; other magnets' are untested."}, "notes": ["The slab was started in the crystal's magnetic order, and no other was tried at the face.", "The surface stress is rough: in our test on one face of a metal, it went from 0.8 to 1.9 N/m with the mesh and the thickness.", "The moments are sizes, for each element's outermost atoms, however deep those lie. Each is within a sphere whose radius is about 0.4 of its atom's shortest bond, so a change in that bond at the face changes the value by that alone.", "The cut breaks 26.8 Cr–Cr (2.80 to 2.81 Å) and 26.8 Cr–P (2.36 to 2.60 Å) bonds per nm², for the two new faces together.", "The slab's two sides differ, so its energy and stress are their means, and any pair of numbers is in the order of the terminations.", "The slab is bare and stoichiometric. A learned potential (PET-OMat) chose its cut and starting positions, from which r²SCAN relaxed it, with its middle held. A reconstruction may have been missed, and no other thickness was tried.", "The remaining notes are on the crystal's structure and ground state.", "r²SCAN can give a metal moments that are too large, or that the real one lacks, and can choose the wrong order.", "r²SCAN's large moments on Cr made several metals' volumes over 5% too large in our tests."], "caution": "Some of these results are doubtful; see the notes after them.", "structure": {"cell": {"a": 6.233, "c": 3.529}, "sites": [["Cr", "3f", 0.3976, 0, 0], ["Cr", "3g", 0.7491, 0, 0.5], ["P", "1a", 0, 0, 0], ["P", "2d", "1/3", "2/3", 0.5]], "relaxed_in": "r²SCAN", "starting_structure": "a measured one from the Crystallography Open Database", "slab": {"atoms": 54, "thickness_A": 10.6, "surface_cell": {"a": 6.23, "b": 10.79, "gamma": 90.0}}}, "values": {"mean_surface_energy_J_per_m2": 1.63, "work_function_eV": [4.18, 3.67], "mean_tensile_surface_stress_averaged_over_directions_N_per_m": -1.1, "outer_atoms_move_out_from_slab_middle_A": [{"Cr": 0.0, "P": -0.1}, {"Cr": -0.23, "P": 0.02}], "moment_within_spheres_of_topmost_atoms_μB": [{"Cr": 3.06}, {"Cr": 3.47}], "their_moment_within_spheres_in_the_crystal_μB": [{"Cr": 2.11}, {"Cr": 3.06}]}, "ground_state": {"method": "r²SCAN", "program": "dft", "energy_above_hull_meV_per_atom": 0, "magnetic_order": "ferrimagnetic"}, "notes_on_the_results": {"notes": ["Relaxed in a learned potential, the crystal itself gains a little by distorting, which may have lowered this surface energy by up to 0.11 J/m².", "The remaining notes are on the crystal's structure and ground state.", "The crystal's relaxation moved far from the starting structure.", "Its volume ends 9% larger than in the measured structure from which it began, which is beyond the usual error.", "The crystal's relaxation began in space group Imm2 with 18 atoms in the primitive cell, and ended within 0.03 Å of the higher symmetry of space group P-62m."]}, "run_times": {"this_property": ["The learned potential PET-OMat, first guess at the structure, which DFT may not use (18 atoms): 11 s on 4 vCPUs (AMD EPYC).", "The learned potential PET-OMat, screening and relaxations of candidate slabs, 4 runs: from 50 s (at most 96 atoms, 1 face) to 4.3 min (at most 96 atoms, 9 faces) on 16 vCPUs (AMD EPYC), summing to 10 min.", "r²SCAN relaxation in a fixed cell, 3 runs (spin-polarised, cell with vacuum): from 2.4 min (36 atoms, 36 k-points, 6 steps) to 4.0 min (54 atoms, 36 k-points, 7 steps) on 16 vCPUs, summing to 9.7 min.", "r²SCAN single point, 6 runs (spin-polarised): from 75 s (36 atoms, 64 k-points, cell with vacuum) to 2.9 min (54 atoms, 64 k-points, cell with vacuum) on 16 vCPUs (AMD EPYC), summing to 13 min.", "Together these used 8.8 vCPU-hours.", "These runs were for 3 cuts of its faces together."]}}